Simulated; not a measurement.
{"formula": "SrNiSi2O6", "space_group": "C2/c", "property": "dielectric response", "method": {"name": "r²SCAN+U (U = 2.4 eV on Ni) finite displacements for the vibrations and the Born charges, by forces and Berry phases, and HSE06 perturbation theory for the electronic permittivity, at 0 K, in its magnetic order", "program": "dft", "known_error": "In our tests of this method on magnetic insulators in which HSE06 gave a value, most of them with a U, the electronic permittivity was typically 5% from the measured one (12 crystals, whose mean errors reached 10%), and the static one typically 7% (15, many measured at room temperature, whose mean errors reached 21%)."}, "notes": ["Perturbation theory here doesn't take r²SCAN with spin, so the electronic permittivity is HSE06's, on the same structure.", "The indices and the reflectance, at normal incidence, hold well below the gap and above the vibrations, and the polarisability is by Clausius and Mossotti's relation. A single permittivity is a mean over directions, and the single index and the reflectance follow from the mean electronic permittivity. The principal indices are listed lowest first, and the birefringence is their spread.", "Tensors have x along a and y in the plane of a and b, and a Born tensor is that of the atom at its site's listed position, with a row for each direction of the field. An element's sites are numbered in the structure's order.", "The listed frequencies are harmonic, at Γ and transverse, with each degenerate set given once. Stability away from Γ wasn't calculated.", "The remaining notes are on the crystal's structure and ground state.", "In our tests on oxides of divalent Mn or Ni, the gap in r²SCAN with a U was mostly too narrow, by up to 1.8 eV.", "r²SCAN+U can choose the wrong magnetic order, or give one to a crystal that really has none."], "values": {"static_permittivity": 9.71, "electronic_permittivity": 3.05, "ionic_permittivity": 6.65, "refractive_index": 1.75, "principal_refractive_indices": [1.726, 1.749, 1.767], "birefringence": 0.041, "reflectance_below_the_gap": 0.074, "electronic_polarisability_Å3_per_formula_unit": 11.1, "static_permittivity_tensor": [[13.7, 0, -1.92], [0, 7.15, 0], [-1.92, 0, 8.26]], "electronic_permittivity_tensor": [[3.02, 0, 0.07], [0, 3.06, 0], [0.07, 0, 3.07]], "born_charges_e": [{"site": "Sr", "mean": 2.53, "tensor": [[2.42, 0, 0.09], [0, 2.56, 0], [0.07, 0, 2.62]]}, {"site": "Ni", "mean": 2.13, "tensor": [[2.14, 0, 0.13], [0, 2.24, 0], [0.09, 0, 2.02]]}, {"site": "Si", "mean": 3.29, "tensor": [[3.21, -0.29, 0.06], [-0.02, 3.23, -0.1], [0.12, -0.04, 3.43]]}, {"site": "O1", "mean": -1.83, "tensor": [[-2.2, 0.21, -0.22], [0.13, -1.61, -0.06], [-0.23, -0.05, -1.67]]}, {"site": "O2", "mean": -1.85, "tensor": [[-1.7, 0.56, -0.2], [0.49, -2.14, 0.12], [-0.18, 0.06, -1.71]]}, {"site": "O3", "mean": -1.94, "tensor": [[-1.59, -0.2, 0.25], [-0.16, -1.87, 0.58], [0.22, 0.65, -2.36]]}], "infrared_active_frequencies_cm-1": [72, 178, 190, 194, 196, 223, 260, 269, 286, 310, 346, 350, 393, 406, 441, 458, 489, 499, 520, 624, 670, 856, 894, 946, 958, 1025, 1035], "permittivity_that_each_adds": [2.71, 0.01, 0.21, 0.06, 0.54, 0.21, 0.14, 0.3, 0.45, 0.0, 0.07, 0.06, 0.02, 0.03, 0.71, 0.16, 0.01, 0.2, 0.02, 0.08, 0.02, 0.22, 0.05, 0.14, 0.06, 0.11, 0.1], "other_optical_frequencies_cm-1": [76, 132, 139, 160, 162, 179, 197, 236, 241, 267, 275, 305, 332, 337, 356, 373, 381, 440, 494, 512, 515, 534, 658, 700, 856, 893, 967, 995, 1019, 1025], "highest_polar_longitudinal_frequency_cm-1": 1114}, "structure": {"cell": {"a": 9.822, "b": 9.184, "c": 5.261, "beta": 104.9}, "sites": [["Sr", "4e", 0, 0.1992, 0.25], ["Ni", "4e", 0, 0.5921, 0.25], ["Si", "8f", 0.2166, 0.0909, 0.7892], ["O", "8f", 0.1145, 0.4215, 0.1361], ["O", "8f", 0.1463, 0.2461, 0.7085], ["O", "8f", 0.1531, 0.0151, 0.0226]], "relaxed_in": "r²SCAN+U (U = 2.4 eV on Ni)", "starting_structure": "a calculated one from the Open Quantum Materials Database"}, "ground_state": {"method": "r²SCAN+U", "program": "dft", "energy_above_hull_meV_per_atom": 0, "magnetic_order": "antiferromagnetic"}, "notes_on_the_results": {"notes": ["Of the 6.65 that the ions add to the mean permittivity, 2.71 comes from the vibration at 72 cm⁻¹ (kinetic energy 51% Sr, 34% O and 12% Ni), 0.71 from that at 441 cm⁻¹ (69% O and 26% Si) and 0.54 from that at 196 cm⁻¹ (47% O, 30% Sr and 16% Si). The polar vibrations' mean frequency, weighted by what each adds and taken over inverse squares, is 108 cm⁻¹.", "The lowest optical vibration's kinetic energy is 51% Sr, 34% O and 12% Ni, and the highest one's 56% O and 44% Si.", "The structure's symmetry forbids piezoelectricity.", "For comparison, the crystal was relaxed again and calculated wholly in PBEsol, with a U of 6.2 eV on Ni. Its volume there is 0.3% smaller. Its gap on the k-mesh is then 4.28 eV. That gives a mean electronic permittivity of 3.36 and a static one of 9.99, with the lowest vibration at 75 cm⁻¹. That relaxation, and any run in PBEsol with phonons or Berry phases, count in this record's times, but not in its values."]}, "run_times": {"this_property": ["r²SCAN+U finite-difference Γ-point phonons with their ground state (40 atoms, 24 k-points, spin-polarised): 10 min on 16 vCPUs (Intel Xeon).", "r²SCAN+U single point with Berry-phase polarisation, 31 runs (40 atoms, 45 k-points, spin-polarised): 9 to 86 s each on 16 vCPUs, summing to 21 min.", "HSE06 single point (40 atoms, 6 k-points, spin-polarised): 21 s on 16 vCPUs (AMD EPYC).", "HSE06 DFPT permittivity and Born charges with their ground state (40 atoms, 6 k-points, further k-points of its own for the field's response, spin-polarised): 5.0 min on 32 vCPUs (Intel Xeon).", "PBEsol+U single point, 2 runs (40 atoms, spin-polarised): 11 s (24 k-points) and 21 s (84 k-points) on 16 vCPUs (AMD EPYC).", "PBEsol+U relaxation (40 atoms, 24 k-points, spin-polarised, 6 steps): 18 s on 16 vCPUs (AMD EPYC).", "PBEsol+U single point with band energies, 3 runs (40 atoms, 84 k-points, spin-polarised): from 26 s (bands at 10 k-points) to 64 s (bands at 81 k-points) on 16 vCPUs (AMD EPYC), summing to 2.1 min.", "PBEsol+U DFPT Γ-point phonons, permittivity and Born charges with their ground state (40 atoms, 24 k-points, further k-points of its own for the field's response, spin-polarised): 2.6 min on 16 vCPUs (AMD EPYC).", "Together these used 13 vCPU-hours."]}}